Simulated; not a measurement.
{"formula": "In2UBr4Cl2", "space_group": "C2/m", "property": "refractive index and optical absorption", "method": {"name": "r²SCAN+U by independent particles, moved to HSE06's gap, without excitons, local fields, phonons or spin–orbit coupling", "program": "dft", "known_error": "We have no test on magnets, and in our tests on 54 other crystals with direct gaps over 1.2 eV, it missed the refractive index measured below the gap by 3% on average."}, "notes": ["In a magnet one shift for all transitions is crude, and those within an ion's own shell, which colour many such crystals, are missing. With uranium, spin–orbit coupling could lower the edge by anything from almost nothing to about 1.2 eV, and no value from this spectrum is corrected for that. If p, d or f levels of uranium form a band edge, spin–orbit coupling mixes them, which can brighten a weak or forbidden transition, though not one that parity forbids, and can shrink the spread between polarisations. r²SCAN+U misplaces the f levels of uranium, so the transitions from or to them are unreliable.", "Spin–orbit coupling, which is left out, splits a partly filled f shell, and may change the gap and this spectrum markedly.", "The onsets share the error of HSE06's gap. We have no test on such magnets, and in our tests on four magnetic dioxides of actinides HSE06 missed the measured gap by 0.3 eV on average.", "Coordinates of k are in the reciprocal axes of the conventional cell.", "The remaining notes are on the crystal's structure and ground state.", "The ground state's moments on uranium are the spins alone, without the orbital moments that spin–orbit coupling brings. The real moments on uranium, and their order, may be quite different, or they may vanish.", "In our tests on UO₂, CeO₂ and CeF₃, the gap in r²SCAN+U was about 1 to 3 eV too narrow (against the measured gaps in Chen and Kaltsoyannis, J. Phys. Chem. C 126, 11426, 2022; Lukens et al., Chemical Science, 2023; and Itoh et al., Journal of Luminescence, 2009).", "With spin–orbit coupling a gap in r²SCAN+U is usually too narrow, so it needn't be nearer the real one than the gap without.", "r²SCAN+U can choose the wrong magnetic order, or give one to a crystal that really has none."], "caution": "The crystal's structure or ground state is in some doubt; see the notes after the results.", "values": {"refractive_index_at_long_wavelengths": 1.96, "electronic_permittivity": 3.83, "refractive_index_at_589_nm": 2.03, "refractive_index_at_589_nm_by_polarisation": {"at 6° from c": 2.01, "along b": 2.01, "nearly perpendicular to the bc plane": 2.07}, "birefringence_at_long_wavelengths": 0.054, "birefringence_at_589_nm": 0.062, "abbe_number": 17, "onset_of_direct_absorption_at_1_per_μm_eV": 2.97, "onset_above_band_gap_eV": 0.13, "onset_of_direct_absorption_at_10_per_μm_eV": 4.52, "direct_absorption_at_589_nm_per_μm": 0, "efficiency_of_an_ideal_solar_cell_0.5_μm_thick_by_direct_absorption_percent": 3.6}, "structure": {"cell": {"a": 12.882, "b": 7.694, "c": 6.551, "beta": 99.12}, "sites": [["In", "4i", 0.2994, 0, 0.7582], ["U", "2a", 0, 0, 0], ["Br", "8j", 0.1115, 0.252, 0.8111], ["Cl", "4i", 0.1492, 0, 0.3153]], "relaxed_in": "r²SCAN+U (U = 1 eV on uranium)", "starting_structure": "a calculated one from the Alexandria database"}, "ground_state": {"method": "r²SCAN+U", "program": "dft", "energy_above_hull_meV_per_atom": 76, "magnetic_order": "ferromagnetic", "kind_of_order_is_decided_in_this_method": false}, "notes_on_the_results": {"notes": ["Every transition is moved up by 1.11 eV, which makes the least direct gap 2.88 eV, as in HSE06. The band gap in HSE06 is 2.84 eV, and without phonons nothing is absorbed between the two.", "The transition across r²SCAN+U's least direct gap, at the zone-boundary point k = (0, 0, 0.5), is forbidden or nearly so: its Kane energy 2|p|²/m is under 0.01 eV. The first transition at that point whose mean Kane energy is 1 eV or more lies 2.85 eV higher.", "Some polarisation reaches 1 per μm at 2.91 eV, and at 3.45 eV all of them do, a spread of 0.54 eV. The first polarisation lies at 34° from c and the last along b, 90° apart. In between, the strongest absorption falls back to 0.03 per μm, at 3.23 eV.", "Up to 10 eV, the mean ε₂, smoothed by 0.1 eV, has peaks of 0.63 at 3.5 eV and 7.4 at 6.9 eV.", "Sunlight (AM1.5G) offers 2.8 mA/cm² above the band gap of 2.84 eV, of which a film 500 nm thick on a mirror, with no reflection at its front, absorbs 1.6. With only the radiative loss of a perfect absorber with that gap, a film's efficiency would be 3.6%.", "The remaining notes are on the crystal's structure and ground state.", "The magnetic order is undecided, since the lowest states are too close to rank with confidence.", "The gap depends on the order: in r²SCAN+U and on the same k-points, another state, with opposed spins and no net moment, has a gap that is 0.09 eV wider."]}, "run_times": {"this_property": ["HSE06 single point with band energies, 2 runs (9 atoms, 36 k-points, bands at 3 k-points, spin-polarised): 8.1 to 75 min each on 16 vCPUs (Intel Xeon).", "PBEsol+U single point, 2 runs (9 atoms, 9 k-points, spin-polarised): 11 to 20 s each on 4 vCPUs (Intel Xeon).", "PBEsol+U search for the lowest filling of the orbitals (9 atoms, 9 k-points, spin-polarised, light settings): 1.8 min on 4 vCPUs (Intel Xeon).", "r²SCAN+U single point with independent-particle optics, 2 runs (9 atoms, 144 k-points, spin-polarised): 53 s (1 k-point for the optics, 31 empty bands) and 11 min (67 empty bands, k·p interpolation between the k-points) on 16 vCPUs (Intel Xeon).", "Together these used 25 vCPU-hours."]}}